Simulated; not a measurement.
{"material": "monolayer Bi₂Te₃ on V(100)", "family": "contacts to monolayer semiconductors", "design": {"channel": "Bi2Te3", "contact": "V", "face": "(100)"}, "system": "monolayer Bi₂Te₃ on V(100)", "channel": "Bi₂Te₃", "contact": "V", "contact_structure": "bcc", "contact_face": "(100)", "method": "One unstrained sheet on a slab of the contact, relaxed in r²SCAN+rVV10 by our DFT code, with 0.1 eV of Gaussian smearing, from a structure that the learned potential PET-MAD had chosen and relaxed. The Fermi level and the electrostatic potential are from r²SCAN+rVV10 single points in our DFT code. The work of separation is from r²SCAN+rVV10 single points on the whole and its two parts, in our DFT code. The free sheet's HSE06 band edges, from our DFT code, with spin–orbit shifts from HSE06 runs with and without the coupling in our DFT code, are placed by the electrostatic potential at the sheet's innermost atoms. The values are the cells' weighted mean. The check against measurements used spin–orbit shifts from r²SCAN+rVV10 in VASP, and wasn't repeated with the shifts that are used here.", "check_against_measurements": {"summary": "Against published spectra of 18 monolayers on clean conductors (such as those of Bruix et al.), hole barriers were 0.20 eV off (root mean square, and 0.64 at worst), and the change from one channel to another 0.13 eV off, while three monolayer transistors' electron barriers (Xing et al. and Liu et al.) were 0.16 to 0.63 eV under the calculated ones. The change from one contact to another is much less sure: in those spectra it was 0.23 eV off, no better than predicting no change (0.20), and in devices, mostly of thicker flakes that were calculated as one sheet, it was 0.34 eV off against 0.42, a gain that rests on one laboratory's series, with only 5 of 14 large calculated changes measured at half their size or more. One more measured contact gave no result, as its relaxation didn't settle. A later comparison, with one spectrum each of MoSSe, WSSe, PtTe₂, phosphorene, arsenene and PbI₂ (such as that of Sakano et al.), was worse: their hole barriers were 0.38 eV off (0.73 for phosphorene), and a change of channel 0.41 eV, against 0.73 for predicting none. Beyond those, only the dichalcogenides of Mo and W, PtSe₂, InSe and GaSe were compared. The other properties, the metallic compounds and most of the other contacts weren't.", "properties": {"electron barrier": {"bar": "missed, with an error of 0.23 eV in a change of contact in spectra, against 0.20 for predicting no change, though it met the bar in devices and, over all the spectra, for a change of channel", "least_change_taken_as_resolved": "0.45 eV"}, "hole barrier": {"bar": "missed, with an error of 0.23 eV in a change of contact in spectra, against 0.20 for predicting no change, though it met the bar in devices and, over all the spectra, for a change of channel", "least_change_taken_as_resolved": "0.45 eV"}}, "failed": {"a barrier's change between two contacts, against spectra": "an error in a change of 0.23 eV, against a bar of 0.40 and 0.20 for predicting no change, though it beat that against devices"}}, "limits": "This is an ideal, clean and static contact to an undoped sheet, unlike a metal that is evaporated straight onto one. The free sheet's edges are moved rigidly, which leaves out the contact's screening of the gap and the mixing of their states. Barriers read from transistors can be far lower. Only pure Fe, Co and Ni have spin, and no charge density wave is looked for, though a contact's free top layer can relax into one. The sheet can shift one thin slab's work function by up to about 0.3 eV.", "caution": "Some of these results are doubtful; see the notes after them.", "definitions": "The electron barrier is the sheet's conduction edge less the Fermi level, and the hole barrier the Fermi level less its valence edge. The spacing is between the two facing planes of atoms. The work of separation parts the two without letting either relax.", "free_sheet": {"structure": "quintuple layer", "lattice_A": [4.372, 4.372], "ionisation_energy_eV": 5.577, "electron_affinity_eV": 5.139}, "values": {"electron_barrier_eV": -0.634, "hole_barrier_eV": 1.072, "work_function_of_slab_underside_eV": 3.87, "vacuum_level_change_on_adding_sheet_eV": 0.828, "rigid_work_of_separation_J_per_m2": 4.236, "spacing_between_outer_planes_A": 1.839}, "cells": [{"contact_thickness": "6 planes", "contact_strains": [0.0182, -0.0202], "area_A2": 132.43, "weight": 0.5, "values": {"electron_barrier_eV": -0.447, "hole_barrier_eV": 0.884, "work_function_of_slab_underside_eV": 3.866, "vacuum_level_change_on_adding_sheet_eV": 1.021, "rigid_work_of_separation_J_per_m2": 4.325, "spacing_between_outer_planes_A": 1.827}, "largest_force_eV_per_A": 0.035, "structure_from_learned_potential": {"cell_A": [[8.744, 0.0, 0.0], [-0.0, 15.145, 0.0], [0.0, 0.0, 31.844]], "symbols": ["Bi", "Bi", "Te", "Te", "Te", "Bi", "Bi", "Te", "Te", "Te", "Bi", "Bi", "Te", "Te", "Te", "Bi", "Bi", "Te", "Te", "Te", "Bi", "Bi", "Te", "Te", "Te", "Bi", "Bi", "Te", "Te", "Te", "Bi", "Bi", "Te", "Te", "Te", "Bi", "Bi", "Te", "Te", "Te", "V", "V", "V", "V", "V", "V", "V", "V", "V", "V", "V", "V", "V", "V", "V", "V", "V", "V", "V", "V", "V", "V", "V", "V", "V", "V", "V", "V", "V", "V", "V", "V", "V", "V", "V", "V", "V", "V", "V", "V", "V", "V", "V", "V", "V", "V", "V", "V", "V", "V", "V", "V", "V", "V", "V", "V", "V", "V", "V", "V", "V", "V", "V", "V", "V", "V", "V", "V", "V", "V", "V", "V", "V", "V", "V", "V", "V", "V", "V", "V", "V", "V", "V", "V", "V", "V", "V", "V", "V", "V"], "positions_A": [[0.068, 1.973, 23.263], [0.094, 4.314, 19.396], [2.262, 3.094, 21.058], [0.105, 1.504, 16.94], [0.092, 4.48, 24.737], [4.453, 1.935, 23.416], [4.47, 2.9, 18.582], [6.609, 3.186, 21.036], [4.481, 1.574, 15.801], [4.478, 4.576, 24.717], [2.308, 5.73, 22.798], [4.057, 7.347, 16.496], [4.475, 6.92, 20.895], [1.563, 4.696, 15.93], [2.27, 8.222, 24.628], [0.11, 9.487, 22.812], [0.109, 11.978, 19.368], [2.346, 10.764, 20.808], [0.741, 9.999, 16.559], [0.103, 11.821, 24.665], [6.63, 5.776, 22.814], [7.185, 7.883, 16.816], [8.846, 6.915, 20.703], [6.823, 4.57, 16.488], [6.692, 8.273, 24.638], [4.467, 9.236, 22.929], [4.72, 13.334, 18.445], [6.63, 10.709, 20.796], [4.338, 10.689, 15.937], [4.468, 11.914, 24.692], [2.31, 13.096, 22.936], [2.606, 15.589, 18.862], [4.484, 14.556, 21.124], [1.786, 13.592, 15.941], [2.239, 15.677, 24.823], [6.669, 13.089, 22.967], [6.589, 15.766, 18.866], [8.838, 14.515, 20.942], [7.15, 13.444, 15.926], [6.648, 15.644, 24.844], [5.884, 11.958, 14.184], [5.761, 8.873, 14.436], [5.635, 6.08, 14.511], [5.983, 3.256, 14.336], [5.975, 0.006, 14.232], [2.923, 12.076, 14.147], [2.497, 9.14, 14.53], [2.929, 6.218, 14.283], [2.922, 3.117, 14.246], [2.951, 0.049, 14.196], [0.123, 11.771, 14.564], [-0.391, 8.794, 14.479], [-0.423, 6.076, 14.542], [-0.164, 3.009, 14.649], [0.029, 0.098, 14.585], [7.3, 10.509, 12.932], [7.18, 7.513, 12.807], [7.281, 4.586, 12.851], [7.34, 1.542, 12.938], [7.345, 13.59, 12.94], [4.338, 10.53, 12.913], [4.295, 7.6, 12.883], [4.365, 4.59, 12.902], [4.417, 1.558, 12.847], [4.411, 13.632, 12.876], [1.404, 10.555, 12.865], [1.351, 7.586, 12.963], [1.39, 4.571, 12.977], [1.441, 1.542, 12.976], [1.433, 13.638, 12.937], [0.0, 9.087, 11.427], [0.0, 6.058, 11.427], [0.0, 3.029, 11.427], [0.0, 0.0, 11.427], [0.0, 12.116, 11.427], [5.829, 9.087, 11.427], [5.829, 6.058, 11.427], [5.829, 3.029, 11.427], [5.829, 0.0, 11.427], [5.829, 12.116, 11.427], [2.915, 9.087, 11.427], [2.915, 6.058, 11.427], [2.915, 3.029, 11.427], [2.915, 0.0, 11.427], [2.915, 12.116, 11.427], [1.457, 7.573, 9.852], [1.457, 4.544, 9.852], [1.457, 1.514, 9.852], [1.457, 13.631, 9.852], [1.457, 10.602, 9.852], [7.287, 7.573, 9.852], [7.287, 4.544, 9.852], [7.287, 1.514, 9.852], [7.287, 13.631, 9.852], [7.287, 10.602, 9.852], [4.372, 7.573, 9.852], [4.372, 4.544, 9.852], [4.372, 1.514, 9.852], [4.372, 13.631, 9.852], [4.372, 10.602, 9.852], [2.915, 6.058, 8.349], [2.915, 3.029, 8.349], [2.915, 0.0, 8.349], [2.915, 12.116, 8.349], [2.915, 9.087, 8.349], [0.0, 6.058, 8.349], [0.0, 3.029, 8.349], [0.0, 0.0, 8.349], [0.0, 12.116, 8.349], [0.0, 9.087, 8.349], [5.829, 6.058, 8.349], [5.829, 3.029, 8.349], [5.829, 0.0, 8.349], [5.829, 12.116, 8.349], [5.829, 9.087, 8.349], [4.372, 4.544, 7.0], [4.372, 1.514, 7.0], [4.372, 13.631, 7.0], [4.372, 10.602, 7.0], [4.372, 7.573, 7.0], [1.457, 4.544, 7.0], [1.457, 1.514, 7.0], [1.457, 13.631, 7.0], [1.457, 10.602, 7.0], [1.457, 7.573, 7.0], [7.287, 4.544, 7.0], [7.287, 1.514, 7.0], [7.287, 13.631, 7.0], [7.287, 10.602, 7.0], [7.287, 7.573, 7.0]]}, "structure_after_dft": {"cell_A": [[8.744, 0.0, 0.0], [-0.0, 15.145, 0.0], [0.0, 0.0, 31.844]], "symbols": ["Bi", "Bi", "Te", "Te", "Te", "Bi", "Bi", "Te", "Te", "Te", "Bi", "Bi", "Te", "Te", "Te", "Bi", "Bi", "Te", "Te", "Te", "Bi", "Bi", "Te", "Te", "Te", "Bi", "Bi", "Te", "Te", "Te", "Bi", "Bi", "Te", "Te", "Te", "Bi", "Bi", "Te", "Te", "Te", "V", "V", "V", "V", "V", "V", "V", "V", "V", "V", "V", "V", "V", "V", "V", "V", "V", "V", "V", "V", "V", "V", "V", "V", "V", "V", "V", "V", "V", "V", "V", "V", "V", "V", "V", "V", "V", "V", "V", "V", "V", "V", "V", "V", "V", "V", "V", "V", "V", "V", "V", "V", "V", "V", "V", "V", "V", "V", "V", "V", "V", "V", "V", "V", "V", "V", "V", "V", "V", "V", "V", "V", "V", "V", "V", "V", "V", "V", "V", "V", "V", "V", "V", "V", "V", "V", "V", "V", "V", "V"], "positions_A": [[0.126, 2.462, 23.224], [0.16, 4.881, 19.472], [2.442, 3.7, 20.968], [-0.08, 1.519, 16.904], [0.154, 4.944, 24.711], [4.526, 2.416, 23.371], [4.09, 3.348, 18.378], [6.763, 3.654, 21.03], [4.38, 1.462, 15.761], [4.545, 5.031, 24.685], [2.382, 6.285, 22.798], [4.212, 7.389, 16.126], [4.528, 7.479, 20.972], [1.653, 4.632, 15.985], [2.233, 8.67, 24.702], [0.08, 10.004, 22.985], [0.077, 12.417, 19.485], [2.294, 11.215, 20.941], [0.928, 10.067, 16.589], [0.027, 12.356, 24.808], [6.684, 6.256, 22.818], [7.454, 7.898, 16.727], [8.931, 7.456, 20.764], [6.984, 4.56, 15.981], [6.68, 8.663, 24.721], [4.468, 9.743, 23.055], [4.305, 13.781, 18.527], [6.588, 11.166, 20.874], [4.474, 10.726, 15.933], [4.402, 12.425, 24.779], [2.228, 13.587, 23.084], [2.232, 16.108, 18.85], [4.381, 14.995, 21.186], [1.723, 13.592, 15.922], [2.342, 16.221, 24.855], [6.579, 13.553, 22.997], [6.212, 16.232, 18.956], [8.705, 14.899, 21.006], [7.087, 13.465, 15.969], [6.755, 16.182, 24.807], [5.895, 12.039, 14.131], [5.996, 9.054, 14.372], [5.772, 6.105, 14.21], [5.838, 3.03, 14.141], [5.908, -0.074, 14.172], [2.96, 12.072, 14.172], [2.632, 9.155, 14.472], [2.845, 6.065, 14.148], [2.852, 3.05, 14.174], [2.88, -0.019, 14.119], [0.078, 11.802, 14.511], [-0.155, 8.943, 14.453], [-0.054, 6.263, 14.45], [-0.026, 2.929, 14.517], [-0.0, 0.094, 14.516], [7.317, 10.557, 12.87], [7.264, 7.557, 12.826], [7.294, 4.559, 12.914], [7.317, 1.509, 12.901], [7.339, 13.607, 12.906], [4.36, 10.557, 12.876], [4.344, 7.603, 12.902], [4.35, 4.554, 12.829], [4.375, 1.509, 12.796], [4.392, 13.61, 12.819], [1.436, 10.574, 12.852], [1.42, 7.597, 12.884], [1.411, 4.549, 12.89], [1.424, 1.513, 12.894], [1.436, 13.6, 12.916], [0.0, 9.087, 11.414], [0.0, 6.058, 11.414], [0.0, 3.029, 11.414], [0.0, 0.0, 11.414], [0.0, 12.116, 11.414], [5.829, 9.087, 11.414], [5.829, 6.058, 11.414], [5.829, 3.029, 11.414], [5.829, 0.0, 11.414], [5.829, 12.116, 11.414], [2.915, 9.087, 11.414], [2.915, 6.058, 11.414], [2.915, 3.029, 11.414], [2.915, 0.0, 11.414], [2.915, 12.116, 11.414], [1.457, 7.573, 9.865], [1.457, 4.544, 9.865], [1.457, 1.514, 9.865], [1.457, 13.631, 9.865], [1.457, 10.602, 9.865], [7.287, 7.573, 9.865], [7.287, 4.544, 9.865], [7.287, 1.514, 9.865], [7.287, 13.631, 9.865], [7.287, 10.602, 9.865], [4.372, 7.573, 9.865], [4.372, 4.544, 9.865], [4.372, 1.514, 9.865], [4.372, 13.631, 9.865], [4.372, 10.602, 9.865], [2.915, 6.058, 8.38], [2.915, 3.029, 8.38], [2.915, 0.0, 8.38], [2.915, 12.116, 8.38], [2.915, 9.087, 8.38], [0.0, 6.058, 8.38], [0.0, 3.029, 8.38], [0.0, 0.0, 8.38], [0.0, 12.116, 8.38], [0.0, 9.087, 8.38], [5.829, 6.058, 8.38], [5.829, 3.029, 8.38], [5.829, 0.0, 8.38], [5.829, 12.116, 8.38], [5.829, 9.087, 8.38], [4.372, 4.544, 7.074], [4.372, 1.514, 7.074], [4.372, 13.631, 7.074], [4.372, 10.602, 7.074], [4.372, 7.573, 7.074], [1.457, 4.544, 7.074], [1.457, 1.514, 7.074], [1.457, 13.631, 7.074], [1.457, 10.602, 7.074], [1.457, 7.573, 7.074], [7.287, 4.544, 7.074], [7.287, 1.514, 7.074], [7.287, 13.631, 7.074], [7.287, 10.602, 7.074], [7.287, 7.573, 7.074]]}}, {"contact_thickness": "7 planes", "contact_strains": [0.0182, -0.0202], "area_A2": 132.43, "weight": 0.5, "values": {"electron_barrier_eV": -0.822, "hole_barrier_eV": 1.259, "work_function_of_slab_underside_eV": 3.874, "vacuum_level_change_on_adding_sheet_eV": 0.634, "rigid_work_of_separation_J_per_m2": 4.147, "spacing_between_outer_planes_A": 1.852}, "largest_force_eV_per_A": 0.023, "structure_from_learned_potential": {"cell_A": [[8.744, 0.0, 0.0], [-0.0, 15.145, 0.0], [0.0, 0.0, 33.309]], "symbols": ["Bi", "Bi", "Te", "Te", "Te", "Bi", "Bi", "Te", "Te", "Te", "Bi", "Bi", "Te", "Te", "Te", "Bi", "Bi", "Te", "Te", "Te", "Bi", "Bi", "Te", "Te", "Te", "Bi", "Bi", "Te", "Te", "Te", "Bi", "Bi", "Te", "Te", "Te", "Bi", "Bi", "Te", "Te", "Te", "V", "V", "V", "V", "V", "V", "V", "V", "V", "V", "V", "V", "V", "V", "V", "V", "V", "V", "V", "V", "V", "V", "V", "V", "V", "V", "V", "V", "V", "V", "V", "V", "V", "V", "V", "V", "V", "V", "V", "V", "V", "V", "V", "V", "V", "V", "V", "V", "V", "V", "V", "V", "V", "V", "V", "V", "V", "V", "V", "V", "V", "V", "V", "V", "V", "V", "V", "V", "V", "V", "V", "V", "V", "V", "V", "V", "V", "V", "V", "V", "V", "V", "V", "V", "V", "V", "V", "V", "V", "V", "V", "V", "V", "V", "V", "V", "V", "V", "V", "V", "V", "V", "V", "V", "V"], "positions_A": [[5.357, 9.266, 24.265], [5.334, 11.917, 20.834], [7.538, 10.58, 22.264], [4.934, 10.06, 18.017], [5.4, 11.598, 26.133], [9.723, 9.245, 24.588], [9.804, 12.562, 20.229], [11.913, 10.6, 22.32], [10.119, 10.711, 17.43], [9.718, 11.751, 26.13], [7.473, 12.977, 24.354], [8.067, 15.256, 20.206], [9.811, 14.355, 22.647], [7.481, 13.534, 17.42], [7.588, 15.556, 26.268], [5.443, 16.922, 24.695], [5.427, 19.233, 20.644], [7.788, 18.009, 22.256], [5.689, 16.647, 18.522], [5.408, 19.534, 26.065], [12.027, 13.01, 24.406], [11.156, 15.26, 19.985], [14.077, 14.45, 22.426], [12.815, 13.606, 17.449], [12.057, 15.588, 26.309], [9.81, 16.946, 24.801], [9.875, 19.537, 20.627], [11.982, 18.006, 22.308], [10.152, 16.783, 17.338], [9.783, 19.543, 26.135], [7.603, 20.662, 24.158], [7.139, 23.069, 18.305], [9.771, 21.978, 22.125], [7.679, 19.759, 17.992], [7.532, 23.064, 26.062], [11.965, 20.672, 24.16], [10.358, 22.52, 17.702], [14.162, 21.835, 22.148], [12.966, 19.877, 17.668], [11.939, 23.105, 26.056], [5.74, 11.865, 16.034], [6.013, 8.843, 15.957], [6.048, 6.092, 16.121], [5.932, 3.052, 16.262], [5.775, 0.162, 16.136], [2.882, 12.078, 15.687], [3.18, 9.088, 16.03], [2.932, 6.034, 15.753], [3.092, 3.09, 15.84], [2.877, 0.072, 15.706], [-0.064, 12.049, 15.654], [-0.173, 9.012, 15.92], [-0.019, 5.99, 15.868], [-0.214, 3.228, 15.843], [-0.096, 0.085, 15.733], [7.238, 10.56, 14.424], [7.326, 7.545, 14.329], [7.261, 4.589, 14.366], [7.23, 1.558, 14.481], [7.218, 13.642, 14.446], [4.387, 10.556, 14.395], [4.427, 7.547, 14.496], [4.434, 4.566, 14.47], [4.407, 1.544, 14.483], [4.392, 13.63, 14.465], [1.453, 10.536, 14.41], [1.48, 7.595, 14.523], [1.468, 4.551, 14.433], [1.436, 1.588, 14.381], [1.429, 13.652, 14.391], [0.0, 9.087, 12.931], [0.0, 6.058, 12.931], [0.0, 3.029, 12.931], [0.0, 0.0, 12.931], [0.0, 12.116, 12.931], [5.829, 9.087, 12.931], [5.829, 6.058, 12.931], [5.829, 3.029, 12.931], [5.829, 0.0, 12.931], [5.829, 12.116, 12.931], [2.915, 9.087, 12.931], [2.915, 6.058, 12.931], [2.915, 3.029, 12.931], [2.915, 0.0, 12.931], [2.915, 12.116, 12.931], [1.457, 7.573, 11.414], [1.457, 4.544, 11.414], [1.457, 1.514, 11.414], [1.457, 13.631, 11.414], [1.457, 10.602, 11.414], [7.287, 7.573, 11.414], [7.287, 4.544, 11.414], [7.287, 1.514, 11.414], [7.287, 13.631, 11.414], [7.287, 10.602, 11.414], [4.372, 7.573, 11.414], [4.372, 4.544, 11.414], [4.372, 1.514, 11.414], [4.372, 13.631, 11.414], [4.372, 10.602, 11.414], [2.915, 6.058, 9.87], [2.915, 3.029, 9.87], [2.915, 0.0, 9.87], [2.915, 12.116, 9.87], [2.915, 9.087, 9.87], [0.0, 6.058, 9.87], [0.0, 3.029, 9.87], [0.0, 0.0, 9.87], [0.0, 12.116, 9.87], [0.0, 9.087, 9.87], [5.829, 6.058, 9.87], [5.829, 3.029, 9.87], [5.829, 0.0, 9.87], [5.829, 12.116, 9.87], [5.829, 9.087, 9.87], [4.372, 4.544, 8.352], [4.372, 1.514, 8.352], [4.372, 13.631, 8.352], [4.372, 10.602, 8.352], [4.372, 7.573, 8.352], [1.457, 4.544, 8.352], [1.457, 1.514, 8.352], [1.457, 13.631, 8.352], [1.457, 10.602, 8.352], [1.457, 7.573, 8.352], [7.287, 4.544, 8.352], [7.287, 1.514, 8.352], [7.287, 13.631, 8.352], [7.287, 10.602, 8.352], [7.287, 7.573, 8.352], [5.829, 3.029, 7.0], [5.829, 15.145, 7.0], [5.829, 12.116, 7.0], [5.829, 9.087, 7.0], [5.829, 6.058, 7.0], [2.915, 3.029, 7.0], [2.915, 15.145, 7.0], [2.915, 12.116, 7.0], [2.915, 9.087, 7.0], [2.915, 6.058, 7.0], [0.0, 3.029, 7.0], [0.0, 15.145, 7.0], [0.0, 12.116, 7.0], [0.0, 9.087, 7.0], [0.0, 6.058, 7.0]]}, "structure_after_dft": {"cell_A": [[8.744, 0.0, 0.0], [-0.0, 15.145, 0.0], [0.0, 0.0, 33.309]], "symbols": ["Bi", "Bi", "Te", "Te", "Te", "Bi", "Bi", "Te", "Te", "Te", "Bi", "Bi", "Te", "Te", "Te", "Bi", "Bi", "Te", "Te", "Te", "Bi", "Bi", "Te", "Te", "Te", "Bi", "Bi", "Te", "Te", "Te", "Bi", "Bi", "Te", "Te", "Te", "Bi", "Bi", "Te", "Te", "Te", "V", "V", "V", "V", "V", "V", "V", "V", "V", "V", "V", "V", "V", "V", "V", "V", "V", "V", "V", "V", "V", "V", "V", "V", "V", "V", "V", "V", "V", "V", "V", "V", "V", "V", "V", "V", "V", "V", "V", "V", "V", "V", "V", "V", "V", "V", "V", "V", "V", "V", "V", "V", "V", "V", "V", "V", "V", "V", "V", "V", "V", "V", "V", "V", "V", "V", "V", "V", "V", "V", "V", "V", "V", "V", "V", "V", "V", "V", "V", "V", "V", "V", "V", "V", "V", "V", "V", "V", "V", "V", "V", "V", "V", "V", "V", "V", "V", "V", "V", "V", "V", "V", "V", "V", "V"], "positions_A": [[5.46, 9.227, 24.135], [5.506, 11.915, 20.779], [7.641, 10.522, 22.237], [4.862, 10.029, 18.069], [5.502, 11.554, 26.137], [9.843, 9.245, 24.496], [9.772, 12.49, 20.242], [12.057, 10.589, 22.234], [10.052, 10.746, 17.489], [9.818, 11.695, 26.109], [7.54, 12.926, 24.391], [8.038, 15.174, 20.254], [9.886, 14.287, 22.69], [7.439, 13.544, 17.375], [7.673, 15.56, 26.162], [5.463, 16.896, 24.61], [5.512, 19.176, 20.434], [7.784, 17.991, 22.232], [5.694, 16.634, 18.575], [5.477, 19.548, 25.888], [12.132, 12.94, 24.406], [11.154, 15.211, 20.097], [14.157, 14.368, 22.442], [12.792, 13.595, 17.392], [12.094, 15.574, 26.22], [9.877, 16.944, 24.632], [9.8, 19.401, 20.538], [12.063, 18.011, 22.16], [10.206, 16.718, 17.345], [9.855, 19.551, 25.948], [7.654, 20.701, 24.008], [7.135, 23.011, 18.268], [9.838, 21.915, 21.952], [7.645, 19.68, 17.732], [7.638, 23.063, 25.929], [12.052, 20.693, 23.969], [10.34, 22.517, 17.635], [14.22, 21.88, 22.036], [12.879, 19.812, 17.625], [12.053, 23.055, 25.923], [5.719, 11.782, 16.026], [5.987, 8.857, 15.981], [5.917, 6.158, 16.062], [5.884, 2.981, 16.168], [5.76, 0.205, 16.021], [2.808, 12.045, 15.672], [3.155, 9.173, 16.005], [3.035, 6.055, 15.676], [3.055, 3.079, 15.75], [2.882, 0.024, 15.628], [-0.08, 12.02, 15.631], [-0.193, 9.053, 15.913], [-0.006, 6.017, 15.772], [-0.078, 3.094, 15.735], [-0.067, 0.037, 15.689], [7.228, 10.548, 14.408], [7.315, 7.533, 14.363], [7.266, 4.55, 14.426], [7.247, 1.533, 14.438], [7.213, 13.635, 14.432], [4.38, 10.565, 14.374], [4.405, 7.594, 14.435], [4.436, 4.549, 14.416], [4.404, 1.524, 14.425], [4.381, 13.609, 14.448], [1.447, 10.539, 14.391], [1.474, 7.575, 14.468], [1.484, 4.558, 14.376], [1.448, 1.551, 14.354], [1.417, 13.628, 14.354], [0.0, 9.087, 12.931], [0.0, 6.058, 12.931], [0.0, 3.029, 12.931], [0.0, 0.0, 12.931], [0.0, 12.116, 12.931], [5.829, 9.087, 12.931], [5.829, 6.058, 12.931], [5.829, 3.029, 12.931], [5.829, 0.0, 12.931], [5.829, 12.116, 12.931], [2.915, 9.087, 12.931], [2.915, 6.058, 12.931], [2.915, 3.029, 12.931], [2.915, 0.0, 12.931], [2.915, 12.116, 12.931], [1.457, 7.573, 11.434], [1.457, 4.544, 11.434], [1.457, 1.514, 11.434], [1.457, 13.631, 11.434], [1.457, 10.602, 11.434], [7.287, 7.573, 11.434], [7.287, 4.544, 11.434], [7.287, 1.514, 11.434], [7.287, 13.631, 11.434], [7.287, 10.602, 11.434], [4.372, 7.573, 11.434], [4.372, 4.544, 11.434], [4.372, 1.514, 11.434], [4.372, 13.631, 11.434], [4.372, 10.602, 11.434], [2.915, 6.058, 9.915], [2.915, 3.029, 9.915], [2.915, 0.0, 9.915], [2.915, 12.116, 9.915], [2.915, 9.087, 9.915], [0.0, 6.058, 9.915], [0.0, 3.029, 9.915], [0.0, 0.0, 9.915], [0.0, 12.116, 9.915], [0.0, 9.087, 9.915], [5.829, 6.058, 9.915], [5.829, 3.029, 9.915], [5.829, 0.0, 9.915], [5.829, 12.116, 9.915], [5.829, 9.087, 9.915], [4.372, 4.544, 8.422], [4.372, 1.514, 8.422], [4.372, 13.631, 8.422], [4.372, 10.602, 8.422], [4.372, 7.573, 8.422], [1.457, 4.544, 8.422], [1.457, 1.514, 8.422], [1.457, 13.631, 8.422], [1.457, 10.602, 8.422], [1.457, 7.573, 8.422], [7.287, 4.544, 8.422], [7.287, 1.514, 8.422], [7.287, 13.631, 8.422], [7.287, 10.602, 8.422], [7.287, 7.573, 8.422], [5.829, 3.029, 7.116], [5.829, 15.145, 7.116], [5.829, 12.116, 7.116], [5.829, 9.087, 7.116], [5.829, 6.058, 7.116], [2.915, 3.029, 7.116], [2.915, 15.145, 7.116], [2.915, 12.116, 7.116], [2.915, 9.087, 7.116], [2.915, 6.058, 7.116], [0.0, 3.029, 7.116], [0.0, 15.145, 7.116], [0.0, 12.116, 7.116], [0.0, 9.087, 7.116], [0.0, 6.058, 7.116]]}}], "notes_on_the_results": {"notes": ["in the first cell, the atoms of the sheet's lowest plane lie from 1.46 to 2.60 Å over the contact's top plane, and the barriers are means over places that differ by up to 0.94 eV", "in the second cell, the atoms of the sheet's lowest plane lie from 1.50 to 2.73 Å over the contact's top plane, and the barriers are means over places that differ by up to 0.65 eV", "a negative electron barrier means that there is none, and its size is overstated, by up to 0.79 eV, since in the slab's own method, which has no spin–orbit coupling, that band begins to fill so much later", "a bond in the sheet has changed by over 10%, so the barriers only say where the free sheet's edges would lie"]}, "run_times": ["starting structure from the learned potential PET-MAD, 2 runs (130 to 145 atoms): 193 to 217 s each on 16 vCPUs (AMD EPYC).", "r²SCAN+rVV10 relaxation in our DFT code, 2 runs (130 to 145 atoms): 2,886 to 3,526 s each on 60 vCPUs (Intel Xeon).", "r²SCAN+rVV10 single point in our DFT code, 2 runs (130 to 145 atoms): 308 to 487 s each on 60 vCPUs (AMD EPYC, Intel Xeon).", "r²SCAN+rVV10 single points on the whole and its two parts in our DFT code, 2 runs (130 to 145 atoms): 363 to 393 s each on 60 vCPUs (AMD EPYC, Intel Xeon).", "HSE06 run on the free sheet of Bi₂Te₃ for its spin–orbit shifts, without the coupling, started from r²SCAN, in our DFT code (5 atoms): 61 s on 16 vCPUs (Intel Xeon).", "HSE06 run on the free sheet of Bi₂Te₃ for its spin–orbit shifts, with the coupling, started from r²SCAN, in our DFT code (5 atoms): 1,877 s on 16 vCPUs (Intel Xeon)."]}